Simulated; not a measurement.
{"formula": "Na3PuBr6", "space_group": "R3", "property": "band gap", "method": {"name": "HSE06, without phonons or spin–orbit coupling", "program": "dft", "known_error": "We have no test on such magnets, and in our tests on four magnetic dioxides of actinides HSE06 missed the measured gap by 0.3 eV on average."}, "notes": ["The least direct gap is taken within one spin.", "Spin–orbit coupling, which is left out, splits a partly filled f shell, and may change this gap markedly.", "Coordinates of k are in the reciprocal axes of the conventional cell.", "The remaining notes are on the crystal's structure and ground state.", "A partly filled 5f shell has several states in r²SCAN, and a calculation can end in one that is up to 0.1 eV per atom above the lowest, with another gap and another ranking of the magnetic orders.", "r²SCAN puts the filled 5f levels of plutonium too high and the empty ones too low, so the real gap may be much wider than r²SCAN's, as it was by 1.5 to 2 eV in our tests of three dioxides.", "r²SCAN+rVV10 can choose the wrong magnetic order, or give one to a crystal that really has none."], "caution": "The crystal's structure or ground state is in some doubt; see the notes after the results.", "values": {"band_gap_eV": 3.48, "gap_type": "indirect", "valence_top_at": "Γ", "conduction_bottom_at": "zone-boundary point k = (0.5, 0, 0.5)", "least_direct_gap_eV": 3.53, "least_direct_gap_at": "Γ", "band_gap_with_spin_orbit_eV": null}, "structure": {"cell": {"a": 7.309, "c": 19.954}, "sites": [["Na", "3a", 0, 0, 0], ["Na", "3a", 0, 0, 0.1939], ["Na", "3a", 0, 0, 0.4942], ["Pu", "3a", 0, 0, 0.6873], ["Br", "9b", 0.0271, 0.3465, 0.7629], ["Br", "9b", 0.0253, 0.6643, 0.2627]], "relaxed_in": "r²SCAN+rVV10", "starting_structure": "a calculated one from the Alexandria database"}, "ground_state": {"method": "r²SCAN+rVV10", "program": "dft", "energy_above_hull_meV_per_atom": 24, "band_gap_eV": 1.11, "band_gap_with_spin_orbit_eV": 0.95, "magnetic_order": "ferromagnetic", "kind_of_order_is_decided_in_this_method": false}, "notes_on_the_results": {"notes": ["Both edges belong to the majority spin.", "HSE06 with spin–orbit coupling isn't set up here for magnets. The change that the coupling makes in r²SCAN+rVV10 would leave a gap of 3.32 eV, but what it does to this partly filled shell there needn't hold in HSE06.", "The remaining notes are on the crystal's structure and ground state.", "The ground state's moments on plutonium are the spins alone, without the orbital moments that spin–orbit coupling brings. The real moments on plutonium, and their order, may be quite different, or they may vanish.", "The magnetic order is undecided, since the lowest states are too close to rank with confidence.", "A distortion to a lower symmetry shifts atoms by up to 0.02 Å, which is averaged out in the structure that is given."]}, "run_times": {"this_property": ["HSE06 single point with band energies, 2 runs (10 atoms, 3×3×3 k-mesh, bands at 9 k-points, spin-polarised): 7.4 to 8.8 min each on 16 vCPUs (Intel Xeon).", "PBEsol+U single point, 3 runs (10 atoms, 12 k-points, spin-polarised): 13 to 55 s each on 4 vCPUs (Intel Xeon), summing to 93 s.", "PBEsol+U search for the lowest filling of the orbitals (10 atoms, 12 k-points, spin-polarised, light settings): 2.3 min on 4 vCPUs (Intel Xeon).", "Together these used 4.6 vCPU-hours."]}}